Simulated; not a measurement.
{"reaction": "[Ce(H₂O)₈]³⁺ + H₂PO₂⁻ ⇌ [Ce(H₂PO₂)(H₂O)₇]²⁺ + H₂O", "what": "Binding of H₂PO₂⁻, to give Ce(III) with 1 × hypophosphite, at a net charge of +2", "ligand": {"name": "hypophosphite", "as_a_neutral_molecule": "H₃PO₂", "SMILES_without_its_movable_protons,_and_with_its_donors_numbered": "[O-:1][PH2]=[O:2]"}, "about": "An equilibrium in water at 25 °C and infinite dilution, of the sort that decides what wet etches, cleans and polishes dissolve and keep in solution. A complex here has one central atom, and is given in its lowest form found, with whatever number of bound waters that has. Ions and ligands are crossed to fill series, so many of these species would really precipitate, polymerise or react further, or form too slowly to be seen, and none of that is considered.", "series": ["Binding of H₂PO₂⁻, to give M(III) with 1 × hypophosphite, at a net charge of +2", "Binding of L, with a charge of −1, to give Ce(III) with 1 × L, at a net charge of +2", "Binding of H₂PO₂⁻, to give Ce(III) with n × hypophosphite, at a net charge of +3 − n"], "method": {"solvent": "There are two models of the water, both inside a continuum. The fuller one gives each solute 12 explicit outer waters, beyond any that are bound to its centre. The other has no outer waters. The continuum has no hydrogen bonds, and hydrates small or highly charged ions too weakly, so without outer waters a reaction that neutralises charge is often too favourable by many powers of ten.", "structures": "The learned potential OrbMol-v2, with a cheap continuum and corrections from DFT, searched the number of bound waters, the donors, the protons' places, the shape and the conformation. The lowest forms were then relaxed in B3LYP-D4 by PySCF, in C-PCM water with SMD's radii, with def2-SVP on H to F, def2-TZVP on heavier atoms (less the main groups' f functions), and diffuse functions on N, chalcogens and halogens. They were ranked by their free energy in ωB97M-V, the main method, less 8 kJ/mol for each bound water, which is our estimate of its gain from outer waters. The lowest was given outer waters, as were any close second and any likely form with one or two more bound waters, which may last only among outer ones. The lowest of those was then taken, by that method and the potential's vibrations, or by DFT's own where those were in doubt. It's used in every method. The model with no outer waters uses the form from which that cluster was begun, which needn't be its own lowest. Except under its clusters, a species is described below as it is with no outer waters.", "outer_waters": "The learned potential searched about 250 arrangements of the outer waters on that form, and B3LYP-D4 relaxed the whole of the likeliest cluster in which the solute keeps its protons and ligands. Its vibrations are from one-sided differences of DFT's forces, less the potential's estimate of their anharmonic error. A solute X has the chemical potential of X(H₂O)₁₂, less that of (H₂O)₁₂ at a twelfth of the liquid's concentration. One minimum so stands for the liquid's many arrangements. Bound waters may come off as it relaxes, which leaves more than 12 outer ones, and those further ones are subtracted at water's own chemical potential. The solute's conformation isn't searched again among the waters, so it may keep an inner hydrogen bond that they would really open. A free ligand, or an ion with only water's ligands, usually has the mean of two or three independent searches. Any CCSD(T) value with outer waters is ωB97M-V's, plus what CCSD(T) changes in the reaction without them, in which each proton is for this counted as H₃O⁺ less H₂O. There is none if a species has another form among the waters.", "free_energies": "All methods share the terms for nuclear motion: a rigid rotor with B3LYP-D4's unscaled harmonic vibrations, from differences of its forces, with Grimme's free-rotor entropy for modes under about 100 cm⁻¹. Small imaginary wavenumbers, which waters' nearly free turns often give, count as real. The terms include the spin's multiplicity and the symmetry number, which for a complex and its clusters is that of its donors on the nearest ideal polyhedron, halved if it's chiral and its ligand isn't. A linear complex has the whole molecule's, if that is larger. Other forms, conformers and orbital degeneracy aren't counted. Solutes are at 1 mol/L, and water is the pure liquid.", "stand_ins": "So it searched again, with a closed-shell element standing in for the centre, for the forms and outer waters of [Ce(H₂O)₈]³⁺, and for the forms and outer waters of [Ce(H₂PO₂)(H₂O)₇]²⁺. DFT relaxed both results with the real element, and the second was taken if it was clearly lower or a new form.", "energies": "Final energies are single points by PySCF, in the def2-TZVPD basis with density fitting, in SMD's continuum of water at 25 °C, with SMD18's radii for Br and I and at least 2 Å for each metal. Elements past Kr have def2's scalar-relativistic core potentials, and there is no other relativity, no spin–orbit coupling and no counterpoise correction. The second continuum is C-PCM, with 1.2 times the van der Waals radii (1.32 Å for H, and at least 2.4 Å for metals) and no surface tensions. The values in a vacuum are on the same structures. There most ions with two or more negative charges don't bind their last electrons, which only the basis holds in. Ce has def2-TZVP, with no diffuse functions. Open shells are unrestricted. Several fillings of the centre's open shell were tried where its levels lie close. ", "water": "With outer waters, a water molecule's chemical potential is the step from (H₂O)₁₂ to (H₂O)₁₃, by the means of about 16 searches of each. Without them, it's that of one molecule in the continuum, at 55.34 mol/L.", "properties": "Charges, spins and Wiberg's bond orders are of ωB97M-V's orbitals in SMD, in intrinsic atomic orbitals that are built on the free atoms' Hartree–Fock orbitals. The frontier levels are that calculation's too, where the lowest empty one is often a diffuse state, and the dipole is about the centre of mass.", "tests": "Of 464 species that were searched again with twice the starts, 13 came out over 14 kJ/mol lower with outer waters, which is 2.5 powers of ten in a constant, and 13 as much higher. The largest fall was 25 kJ/mol. Of 925 searches of outer waters on ions that had several, 1 ended over 25 kJ/mol above their middle one, or the lower of two. Such a stray is left out, but wouldn't be noticed in a complex with a ligand, which nearly always has only one. In 189 reactions with no outer waters, ωB97M-V/def2-QZVPPD was 2.9 kJ/mol from the main method on average (4.2% of their free energies' mean size). In 189 reactions with no outer waters, ωB97M-V by Psi4 was 0.9 kJ/mol from the main method on average (1.3% of their free energies' mean size).", "runs": "The runs below include those on rival forms, whose warnings needn't apply to the forms that are used."}, "results": [{"model": "with 12 outer waters", "equation": "[Ce(H₂O)₈]³⁺ + H₂PO₂⁻ ⇌ [Ce(H₂PO₂)(H₂O)₇]²⁺ + H₂O", "known_error": "Against 553 binding constants that were measured, or follow from measured constants, ωB97M-V's values with 12 outer waters were 2.5 powers of ten off on average (50% of their mean size), with a mean error of +1.8. The other methods' average misses were: PBE0-D3(BJ) 3.3, r²SCAN-D4 2.9, CCSD(T) 2.5 (on 131). Between like-charged cases that differ only in the ion or the ligand, the 2741 changes were off by 67% of their measured mean size, and 92% of the 1754 of a power of ten or more had the right sign. Within one oxidation state, the 2708 changes were off by 67% of their measured mean size, and 92% of the 1736 of a power of ten or more had the right sign. The check of ωB97M-V, whose marks were 2 powers of ten, 50% and 85%, was missed. For the 270 with a ligand that we class, like this one, as binding by one donor, the mean error was +0.3, with a standard deviation of 1.9. For the 51 with this case's charges, the mean error was +0.3, with a standard deviation of 2.1. For the 12 with this ion, the mean error was +1.8, with a standard deviation of 2.0. Too few have this ligand to give an error for those.", "scatter": "Independent searches of one solute's outer waters scatter by about 6 kJ/mol, which here is a standard deviation of about 1.4 in the value.", "log₁₀ K of binding": {"ωB97M-V": 3.3, "PBE0-D3(BJ)": 4.1, "r²SCAN-D4": 3.8}, "agreement": "The 3 methods agree in sign, and span 0.8, or 24% of ωB97M-V's value. They share the structures and the model of the water, whose errors aren't in that spread."}, {"model": "with no outer waters", "equation": "[Ce(H₂O)₈]³⁺ + H₂PO₂⁻ ⇌ [Ce(H₂PO₂)(H₂O)₇]²⁺ + H₂O", "known_error": "Against 553 binding constants that were measured, or follow from measured constants, ωB97M-V's values with no outer waters were 9.3 powers of ten off on average (185% of their mean size), with a mean error of +9.3. The other methods' average misses were: PBE0-D3(BJ) 10.0, r²SCAN-D4 10.1, LC-ωPBE-D3(BJ) 10.4, CCSD(T) 9.1 (on 188). Between like-charged cases that differ only in the ion or the ligand, the 2741 changes were off by 121% of their measured mean size, and 93% of the 1754 of a power of ten or more had the right sign. Within one oxidation state, the 2708 changes were off by 120% of their measured mean size, and 93% of the 1736 of a power of ten or more had the right sign. The check of ωB97M-V, whose marks were 2 powers of ten, 50% and 85%, was missed. For the 270 with a ligand that we class, like this one, as binding by one donor, the mean error was +6.9, with a standard deviation of 5.1. For the 51 with this case's charges, the mean error was +10.5, with a standard deviation of 5.4. For the 12 with this ion, the mean error was +8.8, with a standard deviation of 4.4. Too few have this ligand to give an error for those.", "log₁₀ K of binding": {"ωB97M-V": 7.1, "PBE0-D3(BJ)": 7.5, "r²SCAN-D4": 7.6, "LC-ωPBE-D3(BJ)": 7.2}, "agreement": "The 4 methods agree in sign, and span 0.5, or 7% of ωB97M-V's value. They share the structures and the model of the water, whose errors aren't in that spread.", "in_another_continuum": {"ωB97M-V in C-PCM": 13.6}}], "free_energy's_parts_kJ_per_mol": {"ωB97M-V energy in a vacuum": -1227.9, "ωB97M-V SMD solvation": 1158.2, "B3LYP-D4 nuclear motion, with spin and symmetry": 29.0, "total with no outer waters": -40.7, "ωB97M-V change to the model with outer waters": 22.0, "total with 12 outer waters": -18.7}, "species": [{"species": "[Ce(H₂O)₈]³⁺", "spin": "doublet", "spins_tried": ["doublet"], "ωB97M-V_⟨S²⟩": 0.75, "coordination_number": 8, "shape": "square antiprismatic", "bonds_to_the_centre": [{"donor": "H₂O", "B3LYP-D4_lengths_Å": [2.553, 2.557, 2.558, 2.562, 2.57, 2.571, 2.587, 2.587], "ωB97M-V_bond_orders": [0.32, 0.32, 0.32, 0.32, 0.31, 0.31, 0.3, 0.3]}], "ωB97M-V_charges_e": {"Ce": 1.59, "H₂O, on average": 0.18}, "ωB97M-V_spin_on_the_centre": 1.0, "most_positive_proton": {"on": "O", "ωB97M-V_charge_e": 0.432, "B3LYP-D4_bond_length_Å": 0.971}, "ωB97M-V_levels_eV": {"highest filled": -9.406, "lowest empty": 0.148}, "ωB97M-V_dipole_D": 0.64, "ωB97M-V_SMD_solvation_energy_kJ_per_mol": -1853.2, "B3LYP-D4_zero_point_energy_kJ_per_mol": 493.0, "symmetry_number": 8, "searched": {"relaxations by the learned potential": 528, "constitutions ranked by DFT": 22, "forms that DFT began to relax": 13}, "other_forms": [{"form": "[Ce(H₂O)₉]³⁺", "spin": "doublet", "shape": "tricapped trigonal prismatic", "donors": {"H₂O": 9}, "free_energy_above_it_with_no_outer_waters_kJ_per_mol": {"ωB97M-V": -2.5, "PBE0-D3(BJ)": 3.0, "r²SCAN-D4": -5.6, "LC-ωPBE-D3(BJ)": 4.5}}, {"form": "[Ce(H₂O)₇]³⁺", "spin": "doublet", "shape": "capped octahedral", "donors": {"H₂O": 7}, "free_energy_above_it_with_no_outer_waters_kJ_per_mol": {"ωB97M-V": 10.2, "PBE0-D3(BJ)": 6.1, "r²SCAN-D4": 14.4, "LC-ωPBE-D3(BJ)": 4.2}}], "forms_compared_with_outer_waters": {"about": "Each is from its own search, and as DFT left it. ", "forms": [{"form": "[Ce(H₂O)₈]³⁺", "spin": "doublet", "shape": "square antiprismatic", "donors": {"H₂O": 8}}, {"form": "[Ce(H₂O)₉]³⁺", "spin": "doublet", "shape": "capped square antiprismatic", "donors": {"H₂O": 9}}]}, "its_clusters_with_outer_waters": [{"hydrogen_bonds_given_to_the_outer_waters": 15, "hydrogen_bonds_taken_from_them": 6, "ωB97M-V_charge_on_them_e": 0.63, "B3LYP-D4_bonds_to_the_centre_Å": {"H₂O": [2.527, 2.54, 2.597, 2.598, 2.6, 2.601, 2.615, 2.618]}, "ωB97M-V_chemical_potential_less_that_with_no_outer_waters_kJ_per_mol": -4.1}, {"hydrogen_bonds_given_to_the_outer_waters": 15, "hydrogen_bonds_taken_from_them": 2, "ωB97M-V_charge_on_them_e": 0.85, "B3LYP-D4_bonds_to_the_centre_Å": {"H₂O": [2.527, 2.531, 2.538, 2.554, 2.568, 2.568, 2.625, 2.665]}, "ωB97M-V_chemical_potential_less_that_with_no_outer_waters_kJ_per_mol": -20.2}]}, {"species": "H₂PO₂⁻", "spin": "singlet", "ωB97M-V_most_negative_donor's_charge_e": -1.17, "ωB97M-V_levels_eV": {"highest filled": -9.719, "lowest empty": 1.41}, "ωB97M-V_dipole_D": 4.06, "ωB97M-V_SMD_solvation_energy_kJ_per_mol": -283.7, "B3LYP-D4_zero_point_energy_kJ_per_mol": 67.7, "symmetry_number": 2, "searched": {"relaxations by the learned potential": 132, "constitutions ranked by DFT": 1, "forms that DFT began to relax": 1}, "its_clusters_with_outer_waters": [{"hydrogen_bonds_given_to_the_outer_waters": 0, "hydrogen_bonds_taken_from_them": 6, "ωB97M-V_charge_on_them_e": -0.4, "ωB97M-V_chemical_potential_less_that_with_no_outer_waters_kJ_per_mol": -8.1}, {"hydrogen_bonds_given_to_the_outer_waters": 0, "hydrogen_bonds_taken_from_them": 6, "ωB97M-V_charge_on_them_e": -0.4, "ωB97M-V_chemical_potential_less_that_with_no_outer_waters_kJ_per_mol": -12.8}, {"hydrogen_bonds_given_to_the_outer_waters": 0, "hydrogen_bonds_taken_from_them": 6, "ωB97M-V_charge_on_them_e": -0.41, "ωB97M-V_chemical_potential_less_that_with_no_outer_waters_kJ_per_mol": -16.1}]}, {"species": "[Ce(H₂PO₂)(H₂O)₇]²⁺", "spin": "doublet", "spins_tried": ["doublet"], "ωB97M-V_⟨S²⟩": 0.75, "coordination_number": 8, "shape": "dodecahedral", "bonds_to_the_centre": [{"donor": "O of H₂PO₂", "B3LYP-D4_lengths_Å": [2.427], "ωB97M-V_bond_orders": [0.49]}, {"donor": "H₂O", "B3LYP-D4_lengths_Å": [2.565, 2.569, 2.581, 2.59, 2.591, 2.605, 2.63], "ωB97M-V_bond_orders": [0.31, 0.31, 0.3, 0.3, 0.3, 0.29, 0.28]}], "ωB97M-V_charges_e": {"Ce": 1.52, "H₂PO₂": -0.58, "H₂O, on average": 0.15}, "ωB97M-V_spin_on_the_centre": 1.01, "most_positive_proton": {"on": "O", "ωB97M-V_charge_e": 0.431, "B3LYP-D4_bond_length_Å": 0.971}, "ωB97M-V_levels_eV": {"highest filled": -9.164, "lowest empty": 0.275}, "ωB97M-V_dipole_D": 16.01, "ωB97M-V_SMD_solvation_energy_kJ_per_mol": -947.9, "B3LYP-D4_zero_point_energy_kJ_per_mol": 511.5, "symmetry_number": 1, "searched": {"relaxations by the learned potential": 880, "constitutions ranked by DFT": 68, "forms that DFT began to relax": 28}, "other_forms": [{"form": "[Ce(H₂PO₂)(H₂O)₈]²⁺", "spin": "doublet", "shape": "capped square antiprismatic", "donors": {"O of H₂PO₂": 1, "H₂O": 8}, "free_energy_above_it_with_no_outer_waters_kJ_per_mol": {"ωB97M-V": -0.2, "PBE0-D3(BJ)": 4.4, "r²SCAN-D4": -2.9, "LC-ωPBE-D3(BJ)": 6.5}}, {"form": "[Ce(H₂PO₂)(H₂O)₆]²⁺", "spin": "doublet", "shape": "pentagonal bipyramidal", "donors": {"O of H₂PO₂": 1, "H₂O": 6}, "free_energy_above_it_with_no_outer_waters_kJ_per_mol": {"ωB97M-V": 12.0, "PBE0-D3(BJ)": 7.2, "r²SCAN-D4": 12.9, "LC-ωPBE-D3(BJ)": 6.2}}], "B3LYP-D4_harmonic_wavenumbers_cm⁻¹": "16 29 54 65 67 72 80 90 91 98 100 105 108 114 120 125 131 136 166 167 202 208 211 219 223 243 245 248 263 271 280 284 289 298 309 312 383 399 400 403 406 446 465 505 758 802 850 906 1011 1084 1102 1172 1556 1564 1567 1568 1570 1594 1606 2441 2448 3429 3468 3753 3754 3757 3758 3760 3807 3808 3833 3833 3835 3838 3840", "B3LYP-D4_atoms_Å": "Ce 0.000 0.000 0.000; O -0.168 1.688 1.736; P -1.108 1.826 2.935; O -2.074 0.668 3.119; H -1.821 3.033 2.808; H -0.329 1.995 4.095; O -0.709 -2.367 -0.746; O -1.166 1.033 -2.043; O -0.467 -1.380 2.142; O 2.276 -0.718 0.939; O 1.456 2.027 -0.698; O -2.593 -0.022 0.443; O 1.503 -0.681 -2.016; H -0.624 -2.564 -1.692; H -1.602 -2.656 -0.499; H -0.593 1.322 -2.771; H -1.879 0.523 -2.460; H -1.116 -0.840 2.651; H -0.884 -2.245 2.005; H 3.034 -0.173 0.674; H 2.327 -0.781 1.906; H 2.259 1.833 -1.206; H 1.741 2.595 0.036; H -3.083 0.667 -0.033; H -2.656 0.221 1.396; H 1.037 -0.816 -2.856; H 2.034 -1.483 -1.888", "forms_compared_with_outer_waters": {"about": "Each is from its own search, and as DFT left it. Their free energies are by ωB97M-V and the learned potential's vibrations, and are unsure by about 10 kJ/mol. ", "forms": [{"form": "[Ce(H₂PO₂)(H₂O)₇]²⁺", "spin": "doublet", "shape": "dodecahedral", "donors": {"O of H₂PO₂": 1, "H₂O": 7}, "free_energy_kJ_per_mol": 0}, {"form": "[Ce(H₂PO₂)(H₂O)₈]²⁺", "spin": "doublet", "shape": "capped square antiprismatic", "donors": {"O of H₂PO₂": 1, "H₂O": 8}, "free_energy_kJ_per_mol": 4}]}, "its_clusters_with_outer_waters": [{"hydrogen_bonds_given_to_the_outer_waters": 11, "hydrogen_bonds_taken_from_them": 5, "ωB97M-V_charge_on_them_e": 0.42, "B3LYP-D4_bonds_to_the_centre_Å": {"O of H₂PO₂": [2.43], "H₂O": [2.551, 2.559, 2.585, 2.599, 2.613, 2.639, 2.642]}, "ωB97M-V_chemical_potential_less_that_with_no_outer_waters_kJ_per_mol": -11.5}], "the_first_cluster's_B3LYP-D4_atoms_Å": "Ce 0.000 0.000 0.000; O 0.127 1.093 2.167; P -0.723 1.272 3.419; O -2.227 1.197 3.224; H -0.382 2.506 4.004; H -0.328 0.310 4.370; O -1.302 -1.596 -1.561; O -0.928 2.061 -1.182; O -0.425 -1.933 1.622; O 2.218 -1.327 0.386; O 1.858 1.872 0.077; O -2.493 0.254 0.688; O 1.326 0.005 -2.286; H -0.666 -2.003 -2.200; H -1.770 -2.357 -1.129; H -0.549 2.172 -2.086; H -1.904 2.065 -1.295; H -1.389 -2.025 1.794; H -0.159 -2.832 1.300; H 2.965 -0.827 -0.024; H 2.458 -1.477 1.314; H 2.720 1.516 -0.225; H 1.966 2.079 1.018; H -3.039 0.784 0.061; H -2.517 0.708 1.568; H 0.989 0.721 -2.878; H 1.161 -0.846 -2.754; O -3.157 -0.346 -3.136; H -2.507 -0.842 -2.574; H -3.838 -0.989 -3.384; O -2.521 -3.717 -0.335; H -3.245 -4.178 -0.784; H -2.909 -3.313 0.475; O 4.217 -5.239 -1.434; H 4.974 -4.787 -1.839; H 4.565 -5.596 -0.601; O 1.978 -3.675 -1.119; H 2.187 -2.879 -0.581; H 2.812 -4.196 -1.203; O 0.006 -4.454 0.634; H 0.690 -4.295 -0.058; H -0.858 -4.386 0.176; O 3.760 0.276 -1.147; H 4.598 0.196 -1.625; H 3.031 0.173 -1.807; O -1.825 0.948 -5.155; H -1.520 0.293 -5.801; H -2.324 0.429 -4.477; O -3.641 1.633 -1.354; H -3.650 0.952 -2.072; H -4.440 2.171 -1.452; O -3.594 -0.950 4.231; H -3.083 -0.156 3.933; H -3.077 -1.321 4.962; O 0.168 2.019 -3.692; H 0.611 2.744 -4.157; H -0.531 1.665 -4.306; O 0.696 -2.505 -3.147; H 0.686 -2.964 -4.000; H 1.230 -3.057 -2.514; O -3.226 -2.134 1.770; H -3.151 -1.277 1.288; H -3.428 -1.869 2.699"}], "run_times": ["a search by a learned potential (OrbMol-v2, with a cheap continuum), with single points by B3LYP-D4 in C-PCM water in PySCF, 4 runs (3 to 31 atoms): 18 to 726 s each on 8 vCPUs (AMD EPYC, Intel Xeon).", "relaxation of the likeliest forms by B3LYP-D4 in C-PCM water, in PySCF, 8 runs (24 to 31 atoms): 551 to 4,007 s each on 16 vCPUs (AMD EPYC, Intel Xeon).", "a search by a learned potential (OrbMol-v2, with a cheap continuum), with single points and forces by B3LYP-D4 in C-PCM water in PySCF, 3 runs (24 to 31 atoms): 680 to 2,970 s each on 8 vCPUs (AMD EPYC).", "a search by a learned potential (OrbMol-v2, with a cheap continuum and a closed-shell stand-in for the centre), with single points by B3LYP-D4 in C-PCM water in PySCF, 2 runs (28 to 30 atoms): 506 to 1,967 s each on 8 vCPUs (AMD EPYC, Intel Xeon).", "a search by a learned potential (OrbMol-v2, with a cheap continuum and a closed-shell stand-in for the centre), with single points and forces by B3LYP-D4 in C-PCM water in PySCF, 2 runs (28 to 30 atoms): 740 to 2,717 s each on 8 vCPUs (AMD EPYC).", "relaxation of the likeliest forms by B3LYP-D4 in C-PCM water, in PySCF (19 atoms): 372 s on 8 vCPUs (AMD EPYC).", "relaxation of the likeliest forms by B3LYP-D4 in C-PCM water, in PySCF, 2 runs (3 to 5 atoms): 17 to 26 s each on 4 vCPUs (AMD EPYC).", "vibrations by B3LYP-D4 in C-PCM water, in PySCF, 2 runs (3 to 5 atoms): 5 to 21 s each on 4 vCPUs (AMD EPYC).", "def2-TZVPD single points in PySCF, in four functionals in SMD water, and in ωB97M-V also in C-PCM and a vacuum, 10 runs (3 to 25 atoms): 11 to 1,735 s each on 4 vCPUs (AMD EPYC, Intel Xeon).", "def2-TZVPD single points in PySCF, in four functionals in SMD water, and in ωB97M-V also in C-PCM and a vacuum, 9 runs (27 to 30 atoms): 748 to 1,460 s each on 8 vCPUs (AMD EPYC, Intel Xeon).", "vibrations by B3LYP-D4 in C-PCM water, in PySCF, 4 runs (27 to 30 atoms): 1,016 to 1,766 s each on 32 vCPUs (AMD EPYC, Intel Xeon).", "vibrations by B3LYP-D4 in C-PCM water, in PySCF, 4 runs (22 to 25 atoms): 736 to 1,247 s each on 16 vCPUs (AMD EPYC).", "a search of outer waters by a learned potential (OrbMol-v2, with a cheap continuum), 9 runs (41 to 66 atoms): 505 to 1,706 s each on 32 vCPUs (AMD EPYC, Intel Xeon).", "relaxation with outer waters by B3LYP-D4 in C-PCM water, in PySCF, 12 runs (61 to 66 atoms): 1,242 to 3,892 s each on 32 vCPUs (AMD EPYC, Intel Xeon).", "a search of outer waters by a learned potential (OrbMol-v2, with a cheap continuum), with a closed-shell stand-in for the centre, 6 runs (61 to 66 atoms): 1,250 to 2,475 s each on 32 vCPUs (AMD EPYC, Intel Xeon).", "def2-TZVPD single points in PySCF, in three functionals in SMD water, 6 runs (61 to 66 atoms): 1,321 to 2,302 s each on 32 vCPUs (AMD EPYC, Intel Xeon).", "vibrations with outer waters by B3LYP-D4 in C-PCM water, in PySCF, 19 runs (41 to 63 atoms): 1,113 to 3,749 s each on 32 vCPUs (AMD EPYC, Intel Xeon).", "relaxation with outer waters by B3LYP-D4 in C-PCM water, in PySCF, 3 runs (41 atoms): 329 to 441 s each on 16 vCPUs (AMD EPYC).", "def2-TZVPD single points in PySCF, in three functionals in SMD water, 3 runs (41 atoms): 666 to 893 s each on 8 vCPUs (AMD EPYC, Intel Xeon)."]}